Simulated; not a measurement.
{"formula": "SrWO4", "space_group": "Cmc2_1", "property": "refractive index and optical absorption", "method": {"name": "r²SCAN by independent particles, moved to HSE06's gap, without excitons, local fields, phonons or spin–orbit coupling", "program": "dft", "known_error": "In our tests on 54 crystals with direct gaps over 1.2 eV, it missed the refractive index measured below the gap by 3% on average, while Abbe numbers were about a quarter too high, and absorption near the edge was often only half the measured."}, "notes": ["If p, d or f levels of W form a band edge, spin–orbit coupling mixes them, which can brighten a weak or forbidden transition, though not one that parity forbids, and can shrink the spread between polarisations.", "The onsets share the error of HSE06's gap. In our tests on 25 oxides of early transition metals to which it gave 2 to 4 eV, HSE06 missed the measured gap, mostly an edge of absorption, by 0.4 eV on average, and was usually too wide.", "The remaining notes are on the crystal's structure and ground state.", "The gap in r²SCAN is typically 20 to 30% too narrow, by our tests."], "caution": "Some of these results are doubtful; see the notes after them.", "structure": {"cell": {"a": 3.872, "b": 14.519, "c": 5.753}, "sites": [["Sr", "4a", 0, 0.1593, 0], ["W", "4a", 0, 0.4103, 0.0429], ["O", "4a", 0, 0.0807, 0.5721], ["O", "4a", 0, 0.3069, 0.2346], ["O", "4a", 0, 0.343, 0.7848], ["O", "4a", 0, 0.4747, 0.3837]], "relaxed_in": "r²SCAN", "starting_structure": "a calculated one from the Alexandria database"}, "values": {"refractive_index_at_long_wavelengths": 2.14, "electronic_permittivity": 4.58, "refractive_index_at_589_nm": 2.21, "refractive_index_at_589_nm_by_polarisation": {"along a": 2.2, "along b": 2.23, "along c": 2.21}, "birefringence_at_long_wavelengths": 0.036, "birefringence_at_589_nm": 0.035, "abbe_number": 21, "onset_of_direct_absorption_at_1_per_μm_eV": 4.21, "onset_above_band_gap_eV": 0.46, "onset_of_direct_absorption_at_10_per_μm_eV": 4.64, "direct_absorption_at_589_nm_per_μm": 0, "efficiency_of_an_ideal_solar_cell_0.5_μm_thick_by_direct_absorption_percent": 0.0}, "measured": ["Measured on SrWO4 (I41/a): refractive index 1.8719 (at 589 nm, along c).", "Measured on SrWO4 (I41/a): refractive index 1.8618 (at 589 nm, in the basal plane).", "Measured on SrWO4 (scheelite, I41/a): refractive index 1.8947 (single crystal, at 589.3 nm, in the basal plane, minimum deviation prism).", "Measured on SrWO4 (scheelite, I41/a): refractive index 1.8696 (at 546.1 nm, in the basal plane).", "Measured on SrWO4 (scheelite, I41/a): refractive index 1.9267 (single crystal, at 435.8 nm, in the basal plane, minimum deviation prism)."], "ground_state": {"method": "r²SCAN", "program": "dft", "energy_above_hull_meV_per_atom": 99, "magnetic_order": "none"}, "notes_on_the_results": {"notes": ["Every transition is moved up by 1.00 eV, which makes the least direct gap 4.05 eV, as in HSE06. The band gap in HSE06 is 3.75 eV, and without phonons nothing is absorbed between the two.", "The transition across r²SCAN's least direct gap, at Γ, is forbidden or nearly so: its Kane energy 2|p|²/m is under 0.01 eV. The first transition at that point whose mean Kane energy is 1 eV or more lies 0.50 eV higher.", "Some polarisation reaches 1 per μm at 4.15 eV, and at 4.37 eV all of them do, a spread of 0.21 eV. By axis, it is first reached at 4.15 eV along a, 4.33 eV along b and 4.37 eV along c.", "Up to 11 eV, the mean ε₂, smoothed, has peaks of 6.2 at 5.1 eV and 8.1 at 6.1 eV.", "Spin–orbit coupling, which is left out, narrows the least direct gap by 0.07 eV, and may move the onsets by as much.", "The remaining notes are on the crystal's structure and ground state.", "The crystal lies 99 meV per atom above another structure of this formula, one from the Materials Project in space group I4_1/a."]}, "run_times": {"this_property": ["HSE06 single point with band energies (12 atoms, 72 k-points, bands at 6 k-points): 28 s on 16 vCPUs (AMD EPYC).", "r²SCAN single point with independent-particle optics, 2 runs (12 atoms, 135 k-points): 24 s (1 k-point for the optics, 40 empty bands) and 3.3 min (56 empty bands) on 4 vCPUs (AMD EPYC).", "Together these used 22 vCPU-minutes."]}}